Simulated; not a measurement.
{"formula": "Nd2HgO4", "space_group": "C2/m", "property": "relaxed structure and formation energy", "method": {"name": "r²SCAN", "program": "our DFT code", "known_error": "On compounds of trivalent lanthanides with 4f in the core in our tests, it missed measured volumes by 1.5% and five formation enthalpies by 0.1 eV per atom on average. Its competing phases and elements may have used any of our builds. Put on one zero, their energies agreed within 0.13 meV per atom in nine of ten, but about one magnetic run in fifty ended in another state."}, "notes": ["A learned potential took the relaxation's first steps, and DFT finished it. No distortion of lower symmetry was looked for, except any that an order of spins or orbitals brings, so the crystal may be unstable against one.", "The values with spin–orbit coupling rest on a further run, with no atom moved. All the others leave it out.", "The hull is built from a list of measured and predicted phases of these elements, in the same method. Most of those were relaxed by a learned potential and then loosely by DFT, which in a few left the potential's cell as it was.", "A label such as Nd1 counts that element's sites, in the structure's order.", "The formation energy is relative to double hcp Nd, solid Hg and O₂ molecules.", "Our list of phases has no other structure of this formula, so none was compared.", "Nd is calculated as trivalent, with its 4f electrons held in the core, so their moment and levels are left out. Its PAW file is pslibrary's, regenerated with an added f projector that was set by agreement with VASP.", "Holding 4f in the core leaves false steps in formation energy from one lanthanide to the next. In our tests against measurement, and relative to La₂O₃, the sesquioxides in plain r²SCAN are bound too weakly by 0.4 eV for each Pr, 0.25 for Nd and 0.1 for Sm, and too strongly by up to 0.1 for Tb to Er and 0.2 for Tm. Gd's and Lu's, with 4f in the valence, are 0.15 and 0.2 too weak on that scale. The steps are smaller in alloys. The energy above the hull mostly cancels these steps. A frozen 4f shell overstates the lanthanides' contraction. In our r²SCAN tests against measured cells, insulators' volumes were typically 2% too large with Pr or Nd and 1 to 2% too small with Dy to Tm, against 0.5% too large with Y, La or Lu.", "The gap in r²SCAN is usually too narrow, but the 4f levels that are left out, above all Pr's and Tb's, can really lie inside a wide gap, and make the real one narrower still.", "Its values with spin–orbit coupling are our DFT code's without it, plus the changes that VASP finds in r²SCAN, since our DFT code can't add it with our PAW files that hold 4f electrons in the core."], "structure": {"cell": {"a": 13.905, "b": 3.819, "c": 10.279, "beta": 121.03}, "sites": [["Nd", "4i", 0.1198, 0, 0.4588], ["Nd", "4i", 0.3406, 0, 0.2007], ["Hg", "4i", 0.3852, 0, 0.8388], ["O", "4i", 0.0805, 0, 0.6541], ["O", "4i", 0.2706, 0, 0.3883], ["O", "4i", 0.2974, 0, 0.9417], ["O", "4i", 0.4632, 0, 0.7231]], "relaxed_in": "r²SCAN", "before_relaxation": {"source": "a calculated one from the Materials Project", "space_group": "C2/m", "cell": {"a": 13.929, "b": 3.812, "c": 10.302, "beta": 121.3}, "sites": [["Nd", "4i", 0.1196, 0, 0.459], ["Nd", "4i", 0.3403, 0, 0.2005], ["Hg", "4i", 0.3851, 0, 0.8383], ["O", "4i", 0.0808, 0, 0.6537], ["O", "4i", 0.2698, 0, 0.3874], ["O", "4i", 0.2972, 0, 0.9423], ["O", "4i", 0.4636, 0, 0.7217]]}}, "values": {"formation_energy_eV_per_atom": -2.769, "energy_above_hull_meV_per_atom": 0, "band_gap_eV": 2.79, "gap_is_direct": false, "least_direct_gap_eV": 2.85, "density_g_per_cm3": 7.85, "volume_Å3_per_atom": 16.71, "magnetic_order_without_4f_moments": "none", "formation_energy_with_spin_orbit_eV_per_atom": -2.764, "band_gap_with_spin_orbit_eV": 2.78, "least_direct_gap_with_spin_orbit_eV": 2.85, "dimensions_of_bonding": 3, "is_polar": false, "nearest_neighbours_Å": {"Hg–O": 1.98, "Nd–O": 2.32}, "neighbours": {"Nd1 and Nd2": "7 O at 2.32 to 2.57 Å", "Hg": "2 O at 1.98 Å (176° apart) [2 more O at 2.93 Å]", "O1": "4 Nd (2 at 2.32, 1 at 2.34 and 1 at 2.40 Å)", "O2": "4 Nd (2 at 2.44, 1 at 2.55 and 1 at 2.57 Å)", "O3 and O4": "1 Hg at 1.98 Å and 3 Nd at 2.41 to 2.56 Å"}, "shortest_distances_of_other_pairs_Å": {"Hg–Hg": 3.2, "Nd–Hg": 3.52, "Nd–Nd": 3.77}, "lowest_mixture_of_other_formulas": [{"formula": "Nd2O3", "space_group": "Ia-3", "share_of_atoms": 0.714, "formation_energy_eV_per_atom": -3.616, "structure_is_from": "the Materials Project"}, {"formula": "HgO", "space_group": "Pnma", "share_of_atoms": 0.286, "formation_energy_eV_per_atom": -0.403, "structure_is_from": "the Materials Project"}], "energy_above_that_mixture_meV_per_atom": -70}, "notes_on_the_results": {"notes": ["Through its 7 O, Nd1 shares edges with 9 Nd, and a corner with 1 Nd. Through its 7 O, Nd2 shares edges with 8 Nd, and a corner with 1 Nd. That count leaves out Hg.", "The relaxed crystal is itself among the listed phases, one from the Materials Project, and the Materials Project or the COD lists a sample in its space group.", "No moments survive from a start with parallel spins.", "The band gap is indirect, from a point near k = (1, 0.37, 0) to Γ. The least direct gap lies at Γ. Here k is in the reciprocal axes of the conventional cell.", "In VASP's r²SCAN, the gap with spin–orbit coupling is 2.78 eV, against 2.78 eV without it."]}, "run_times": {"relaxation_and_ground_state": ["The learned potential PET-OMat, first guess at the structure, which DFT may not use (14 atoms): 9 s on 4 vCPUs (AMD EPYC).", "Our DFT code, r²SCAN single point, 2 runs (14 atoms): 16 s (48 k-points, spin-polarised) and 22 s (180 k-points) on 4 vCPUs (Intel Xeon).", "Our DFT code, r²SCAN relaxation (14 atoms, 48 k-points, 5 steps): 14 s on 4 vCPUs (Intel Xeon 6975P-C).", "Our DFT code, r²SCAN single point with band energies, 2 runs (14 atoms, 48 k-points): 16 s (bands at 23 k-points) and 20 s (bands at 84 k-points) on 4 vCPUs (Intel Xeon)."]}}